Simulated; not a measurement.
{"formula": "Fe2RuI8", "space_group": "C2/m", "property": "relaxed structure and formation energy", "method": {"name": "r²SCAN+U+rVV10 (U = 2.5 eV on Fe)", "program": "dft", "known_error": "On oxides and halides with a U in our tests, it missed measured formation enthalpies by 0.03 eV per atom and volumes by 2% on average. Its competing phases and elements may have used any of our builds. Put on one zero, their energies agreed within 0.13 meV per atom in nine of ten, but about one magnetic run in fifty ended in another state."}, "notes": ["A learned potential took the relaxation's first steps, and DFT finished it. No distortion of lower symmetry was looked for, except any that an order of spins or orbitals brings, so the crystal may be unstable against one.", "The values with spin–orbit coupling rest on a further run, with no atom moved and the spins started along c. All the others leave it out.", "The hull is built from a list of measured and predicted phases of these elements, in the same method. Most of those were relaxed by a learned potential and then loosely by DFT, which in a few left the potential's cell as it was.", "The energies of the metals with a U, and of O₂, F₂ and Cl₂, each have a shift that is fitted to measured formation enthalpies.", "A label such as I1 counts that element's sites, in the structure's order.", "The formation energy is relative to Fe's fitted energy, hcp Ru and solid I₂.", "Our list of phases has no other structure of this formula, so none was compared.", "Its gap is called direct or indirect in the zone of the magnetic cell, which is twice as large as the crystal's primitive cell and folds its bands.", "The magnetic orders were compared without spin–orbit coupling, which is strong on Ru, and can change which is lowest.", "r²SCAN+U+rVV10 can choose the wrong magnetic order, or give one to a crystal that really has none."], "caution": "Some of these results are doubtful; see the notes after them.", "values": {"formation_energy_eV_per_atom": -0.186, "energy_above_hull_meV_per_atom": 101, "band_gap_eV": 0.3, "gap_is_direct": false, "least_direct_gap_eV": 0.38, "density_g_per_cm3": 5.17, "volume_Å3_per_atom": 35.86, "magnetic_order": "antiferromagnetic", "kind_of_order_is_decided_in_this_method": true, "net_moment_μB_per_formula_unit": 0.0, "formation_energy_with_spin_orbit_eV_per_atom": -0.177, "band_gap_with_spin_orbit_eV": 0.28, "dimensions_of_bonding": 1, "is_polar": false, "nearest_neighbours_Å": {"Fe–I": 2.52, "Ru–I": 2.71}, "neighbours": {"Fe": "4 I (1 at 2.52, 2 at 2.58 and 1 at 2.61 Å) [FeI₄ tetrahedron, angles 102 to 114°]", "Ru": "6 I (2 at 2.71 and 4 at 2.73 Å) [RuI₆ octahedron, angles 85 to 95°]", "I1": "1 Fe at 2.61 Å and 1 Ru at 2.71 Å (Fe–I–Ru 121°)", "I2": "1 Fe at 2.52 Å", "I3": "1 Fe at 2.58 Å and 1 Ru at 2.73 Å (Fe–I–Ru 80°)"}, "shortest_distances_of_other_pairs_Å": {"Fe–Ru": 3.41}, "lowest_mixture_of_other_formulas": [{"formula": "FeI2", "space_group": "C2/m", "share_of_atoms": 0.545, "formation_energy_eV_per_atom": -0.431, "structure_is_from": "the Materials Project"}, {"formula": "RuI3", "space_group": "R-3", "share_of_atoms": 0.364, "formation_energy_eV_per_atom": -0.144, "structure_is_from": "Alexandria"}, {"formula": "I2", "share_of_atoms": 0.091}], "energy_above_that_mixture_meV_per_atom": 101}, "structure": {"cell": {"a": 14.138, "b": 8.467, "c": 6.591, "beta": 89.82}, "sites": [["Fe", "4i", 0.1606, 0, 0.3856], ["Ru", "2a", 0, 0, 0], ["I", "4i", 0.1632, 0, 0.7823], ["I", "4i", 0.3347, 0, 0.3006], ["I", "8j", 0.0727, 0.2377, 0.2314]], "relaxed_in": "r²SCAN+U+rVV10 (U = 2.5 eV on Fe)", "before_relaxation": {"source": "a calculated one from the Alexandria database", "space_group": "C2/m", "cell": {"a": 14.012, "b": 10.068, "c": 6.674, "beta": 91.93}, "sites": [["Fe", "4i", 0.1653, 0, 0.3921], ["Ru", "2a", 0, 0, 0], ["I", "4i", 0.1611, 0, 0.7824], ["I", "4i", 0.3418, 0, 0.3387], ["I", "8j", 0.0777, 0.1995, 0.2314]]}}, "notes_on_the_results": {"notes": ["Through its 4 I, Fe shares an edge with 1 Ru, and a corner with 1 Ru. Through its 6 I, Ru shares edges with 2 Fe, and corners with 2 Fe.", "The strongest bonds, judged by their lengths, form chains, and the shortest contact between those is I–I at 4.02 Å.", "Occupations of the d shells' natural orbitals, out of 1 for each spin, with U = 2.5 eV on Fe: Fe, majority 1.00 × 5 and minority 0.53, 0.30, 0.22, 0.10, 0.09.", "The electrons with a U may settle in several states, and this is the lowest that a search found in this cell.", "Spin–orbit coupling changes the gap by at most a third, and on average narrows the direct gaps by under a third of the least one, so the bands are taken not to be inverted by it. Its band edges weren't searched for again with spin–orbit coupling, so its gap with that may be too wide.", "The crystal has moments on Ru, which has no U, and in our tests on such compounds the gap in r²SCAN+U+rVV10 was typically a third of HSE06's."]}, "run_times": {"relaxation_and_ground_state": ["The learned potential PET-OMat, first guess at the structure, which DFT may not use (11 atoms): 8 s on 4 vCPUs (Intel Xeon).", "r²SCAN+U+rVV10 single point, 5 runs: from 12 s (11 atoms, 48 k-points, light settings) to 60 s (11 atoms, 30 k-points, spin-polarised) on 4 vCPUs, summing to 2.0 min.", "r²SCAN+U+rVV10 single point, 25 runs (spin-polarised): from 7 s to 29 s (both of those: 11 atoms, 48 k-points, light settings) on 16 vCPUs, summing to 6.3 min.", "r²SCAN+U+rVV10 relaxation, 4 runs (spin-polarised): from 14 s (11 atoms, 48 k-points, 2 steps) to 41 s (22 atoms, 48 k-points, 5 steps) on 16 vCPUs (AMD EPYC), summing to 98 s.", "r²SCAN+U+rVV10 single point, 3 runs (spin-polarised, light settings): from 21 s (11 atoms, 48 k-points) to 79 s (22 atoms, 30 k-points) on 16 vCPUs, summing to 2.3 min.", "r²SCAN+U+rVV10 search for the lowest filling of the orbitals (22 atoms, 4 k-points, spin-polarised, light settings): 99 s on 4 vCPUs (AMD EPYC).", "r²SCAN+U+rVV10 single point with band energies, 3 runs (22 atoms, spin-polarised): from 14 s (18 k-points, bands at 10 k-points) to 1.7 min (48 k-points, bands at 70 k-points) on 16 vCPUs, summing to 2.6 min.", "r²SCAN+U+rVV10+SOC single point with band energies (22 atoms, 18 k-points, bands at 10 k-points): 72 s on 16 vCPUs (AMD EPYC).", "Together these used 4.0 vCPU-hours."]}}